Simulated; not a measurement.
{"material": "A free film of rutile (P4₂/mnm) TiO2 with (110) faces, 6 layers of cations thick, in a 2×1 cell, at its crystal's own lattice, bare, doped with 1 × (2 N for O and 1 O vacancy) in the cell", "series": ["A free film of a compound in the phase rutile (P4₂/mnm) with (110) faces, 6 layers of cations thick, in a 2×1 cell, at its crystal's own lattice, bare, doped with 1 × (2 N for O and 1 O vacancy) in the cell. What changes is the compound.", "A free film of rutile (P4₂/mnm) TiO2 with (110) faces, 6 layers of cations thick, in a 2×1 cell, at its crystal's own lattice, bare, doped with 1 × (a dopant's neutral group) in the cell. What changes is the dopant.", "A free film of TiO2, 6 layers of cations thick, with 4 in each, at its crystal's own lattice, doped with 1 × (2 N for O and 1 O vacancy) in the cell. What changes is the phase and its face."], "method": "Plane-wave PAW DFT in VASP 6.6.1, with static nuclei and a 600 eV cutoff, on a neutral periodic film of Ti24O45N2 with 14 Å of vacuum and a dipole correction. It was cut from the crystal's r²SCAN+rVV10 structure (indexed on a cell of 4.584, 4.584 and 2.951 Å at 90.0°, 90.0° and 90.0°), with a face of 5.901 × 6.483 Å at 90.0°. Energies are on a 2×1 k-mesh that is shifted off Γ. Levels are on a 2×2 one with Γ, which can miss a band's edge, and so are HSE06's energies, as differences from r²SCAN+rVV10's. One-shot HSE06 is HSE06's energy and levels on r²SCAN+rVV10's orbitals, without self-consistency. There is no vibrational energy, substrate or electrode. The cell has 24 cation sites, 4 in each layer, so the dopants aren't dilute. At each depth the learned potential PET-MAD, with an electrostatic term of ours, searched their sites and surroundings, from the undoped film's r²SCAN+rVV10 structure. The dopants stay in the named layers of cations, or for an anion beside them, and anything that only balances their charge may lie about a layer further. The middle is only 2 layers under a face's, so it isn't the bulk. It is both central layers, which dopants may share, so the sign of the vacuum's step there can depend on which the search took. r²SCAN+rVV10 relaxed the lowest few, with every atom free and steps from PET-MAD, and the other functionals' values are single points on the lowest that keeps the phase, or failing that the lowest. For the solution energy the undoped film takes up 2 NH3 and gives off 3 H2O, with molecules as free ones at 0 K. By our own mark, a doped film keeps its phase if the bonds of the half of its cations that lie furthest from the dopants are, as vectors, within 0.16 Å of the undoped film's on average.", "known_errors": ["r²SCAN+rVV10's segregation energies, against 4 estimated from annealed surfaces (Y in ZrO2 and Al2O3, Ca in MgO and Mg in Al2O3): 143% off on average (our mark is 50%), and 3 are too large in size; 4 of 4 have the right sign. This missed our marks. Their trends across dopants, and the solution energies, are unchecked.", "The crystals' ionisation energies in HSE06, one-shot or self-consistent, against 9 from photoemission on oxides and GaN: 7% off on average (our mark is 10%), and 3 are too large in size; the changes between them are 71% off (mark 50%), and 24 of 27 go the right way. This missed our marks.", "A search with twice the effort, from another seed, found a lower form, by over 0.05 eV a cell, in 3 of 35 of the dopants' depths that keep their phase. The largest gain was 1.05 eV a cell, or 70% of their mean solution energy.", "In PBEsol, Quantum ESPRESSO's energies for each area differ from VASP's by 1.1% on average, in 82 of our bare films.", "On average over the 83 of our bare TiO2 films that had both, one-shot HSE06 differs from self-consistent HSE06 by 1.2% in the energy for each area, -0.04 eV (-0.4%) in the ionisation energy and +0.40 eV (+10.1%) in the gap.", "All these functionals put the anatase, brookite and α-PbO₂-type crystals under rutile, but calorimetry has the first two 27 and 7 meV per cation over it (Ranade et al., 2002), so comparisons of TiO2's phases are biased against rutile.", "A dopant's own empty level may be further off. One-shot gaps are wider than self-consistent ones by 10% in TiO2, 32% in CeO2, and within 5% of them in our other compounds that had both.", "A doped film often has several nearly tied forms, and which is lowest can change the vacuum's step by 1 eV, or as much as its whole size."], "thickness_at_the_crystal's_density_nm": 1.94, "segregation_energy_eV_per_N": {"about": "The film's energy with the dopants there, over that with them in its middle.", "in the top layer": {"r²SCAN+rVV10": -0.483, "r²SCAN": -0.436, "PBEsol": -0.389, "LDA": -0.443, "one-shot HSE06": -0.393, "methods_agree_on_the_sign": "yes"}, "in the second layer": {"r²SCAN+rVV10": -0.003, "r²SCAN": -0.016, "PBEsol": 0.001, "LDA": 0.043, "one-shot HSE06": -0.02, "methods_agree_on_the_sign": "too close to tell"}}, "about_the_edges": "Against the vacuum beside each face. The film's own edges are its last filled and first empty levels, wherever in the film they lie.", "the_undoped_film's_own_edges_eV": {"r²SCAN+rVV10": {"top": {"ionisation_energy": 7.62, "electron_affinity": 5.25}, "bottom": {"ionisation_energy": 7.62, "electron_affinity": 5.26}, "gap": 2.36}, "one-shot HSE06": {"top": {"ionisation_energy": 8.31, "electron_affinity": 4.34}, "bottom": {"ionisation_energy": 8.31, "electron_affinity": 4.35}, "gap": 3.97}}, "about_the_sites": "Coordinations are Hoppe's effective ones, with their weighted bond lengths, and charges are Bader's. A vacancy's place is the undoped film's O site that is left over when the others are paired with the doped film's anions. Those often move so that two or more sites share the vacancy, and another of them, a few Å away, could then as well have been given.", "with_the_dopants": {"in the top layer": {"search": "PET-MAD relaxed 872 starts, of which 0 left the phase, and r²SCAN+rVV10 relaxed 3. The others ended +0.08 and +0.23 eV from this one.", "r²SCAN+rVV10_change_in_the_bonds_far_from_them_A": 0.02, "that_change_in_each_layer_from_the_top_A": [0.39, 0.11, 0.06, 0.03, 0.02, 0.01], "solution_energy_eV_per_N": {"r²SCAN+rVV10": 2.501, "r²SCAN": 2.473, "PBEsol": 2.237, "LDA": 2.377, "one-shot HSE06": 2.279, "methods_agree_on_the_sign": "yes"}, "change_from_the_undoped_film_in_the_top's_vacuum_over_the_bottom's_eV": {"r²SCAN+rVV10": -0.8, "r²SCAN": -0.8, "PBEsol": -0.72, "LDA": -0.71}, "the_film's_own_edges_eV": {"r²SCAN+rVV10": {"top": {"ionisation_energy": 6.56, "electron_affinity": 4.49}, "bottom": {"ionisation_energy": 7.37, "electron_affinity": 5.3}, "gap": 2.07}, "one-shot HSE06": {"top": {"ionisation_energy": 7.08, "electron_affinity": 3.57}, "bottom": {"ionisation_energy": 7.89, "electron_affinity": 4.38}, "gap": 3.51}}, "r²SCAN+rVV10_sites": [{"what": "N", "depth_under_the_top_layer_A": 1.17, "as": "1 N on 3 cations at 1.88 Å, -1.27 e"}, {"what": "N", "depth_under_the_top_layer_A": 1.86, "distances_to_those_before_A": [3.31], "as": "1 N on 3 cations at 1.93 Å, -1.34 e"}, {"what": "O vacancy", "depth_under_the_top_layer_A": -1.4, "distances_to_those_before_A": [3.91, 5.45]}]}, "in the second layer": {"search": "PET-MAD relaxed 875 starts, of which 0 left the phase, and r²SCAN+rVV10 relaxed 3. The others ended +0.01 and +0.19 eV from this one.", "r²SCAN+rVV10_change_in_the_bonds_far_from_them_A": 0.02, "that_change_in_each_layer_from_the_top_A": [0.32, 0.32, 0.05, 0.02, 0.01, 0.01], "solution_energy_eV_per_N": {"r²SCAN+rVV10": 2.981, "r²SCAN": 2.893, "PBEsol": 2.627, "LDA": 2.863, "one-shot HSE06": 2.652, "methods_agree_on_the_sign": "yes"}, "change_from_the_undoped_film_in_the_top's_vacuum_over_the_bottom's_eV": {"r²SCAN+rVV10": -1.02, "r²SCAN": -1.01, "PBEsol": -0.87, "LDA": -0.85}, "the_film's_own_edges_eV": {"r²SCAN+rVV10": {"top": {"ionisation_energy": 6.5, "electron_affinity": 4.68}, "bottom": {"ionisation_energy": 7.52, "electron_affinity": 5.69}, "gap": 1.82}, "one-shot HSE06": {"top": {"ionisation_energy": 7.1, "electron_affinity": 3.8}, "bottom": {"ionisation_energy": 8.12, "electron_affinity": 4.82}, "gap": 3.3}}, "r²SCAN+rVV10_sites": [{"what": "N", "depth_under_the_top_layer_A": 4.65, "as": "1 N on 3 cations at 1.92 Å, -1.32 e"}, {"what": "N", "depth_under_the_top_layer_A": 5.36, "distances_to_those_before_A": [3.32], "as": "1 N on 3 cations at 1.87 Å, -1.33 e"}, {"what": "O vacancy", "depth_under_the_top_layer_A": 1.36, "distances_to_those_before_A": [4.62, 4.0]}]}, "in the middle": {"search": "PET-MAD relaxed 934 starts, of which 0 left the phase, and r²SCAN+rVV10 relaxed 1.", "r²SCAN+rVV10_change_in_the_bonds_far_from_them_A": 0.02, "that_change_in_each_layer_from_the_top_A": [0.01, 0.02, 0.07, 0.5, 0.08, 0.04], "solution_energy_eV_per_N": {"r²SCAN+rVV10": 2.984, "r²SCAN": 2.909, "PBEsol": 2.626, "LDA": 2.82, "one-shot HSE06": 2.672, "methods_agree_on_the_sign": "yes"}, "change_from_the_undoped_film_in_the_top's_vacuum_over_the_bottom's_eV": {"r²SCAN+rVV10": 0.2, "r²SCAN": 0.2, "PBEsol": 0.19, "LDA": 0.19}, "the_film's_own_edges_eV": {"r²SCAN+rVV10": {"top": {"ionisation_energy": 7.65, "electron_affinity": 5.5}, "bottom": {"ionisation_energy": 7.45, "electron_affinity": 5.3}, "gap": 2.15}, "one-shot HSE06": {"top": {"ionisation_energy": 8.25, "electron_affinity": 4.6}, "bottom": {"ionisation_energy": 8.05, "electron_affinity": 4.4}, "gap": 3.65}}, "r²SCAN+rVV10_sites": [{"what": "N", "depth_under_the_top_layer_A": 9.89, "as": "1 N on 3 cations at 1.86 Å, -1.43 e"}, {"what": "O vacancy", "depth_under_the_top_layer_A": 9.8, "distances_to_those_before_A": [2.44]}, {"what": "N", "depth_under_the_top_layer_A": 9.72, "distances_to_those_before_A": [2.96, 3.98], "as": "1 N on 3 cations at 1.89 Å, -1.30 e"}]}}, "r²SCAN+rVV10_structure_with_the_dopants_in_the_top_layer": {"cell_A": [[5.901, 0.0, 0.0], [0.0, 6.483, 0.0], [0.0, 0.0, 32.8]], "fractional_positions": {"O": "0.0011 0.9991 0.7872; 0.2599 0.6922 0.7567; 0.7420 0.6923 0.7567; 0.7420 0.3058 0.7567; 0.2599 0.3058 0.7567; 0.5010 0.9990 0.7141; 0.5009 0.4993 0.6897; 0.7484 0.1937 0.6503; 0.2533 0.1936 0.6502; 0.7485 0.8047 0.6502; 0.2534 0.8047 0.6502; 0.0011 0.4991 0.6110; 0.5009 0.4992 0.6109; 0.5009 0.9996 0.5898; 0.0008 0.9997 0.5897; 0.2500 0.6961 0.5507; 0.7517 0.6961 0.5507; 0.2501 0.3032 0.5506; 0.7518 0.3032 0.5506; 0.5008 0.9996 0.5125; 0.0010 0.9996 0.5124; 0.5005 0.5002 0.4901; 0.0007 0.5002 0.4899; 0.7504 0.1945 0.4514; 0.2509 0.1944 0.4514; 0.7504 0.8059 0.4513; 0.2510 0.8060 0.4513; 0.0007 0.5001 0.4124; 0.5008 0.5001 0.4122; 0.5007 0.0011 0.3910; 0.0007 0.0011 0.3909; 0.2508 0.6994 0.3514; 0.7505 0.6994 0.3514; 0.2509 0.3026 0.3512; 0.7506 0.3027 0.3512; 0.0007 0.0010 0.3131; 0.5007 0.0010 0.3131; 0.0007 0.5024 0.2906; 0.5007 0.5024 0.2904; 0.7507 0.1908 0.2483; 0.2506 0.1908 0.2483; 0.2506 0.8143 0.2481; 0.7507 0.8143 0.2481; 0.5006 0.5022 0.2128; 0.0006 0.5022 0.2128", "Ti": "0.7767 0.9990 0.7491; 0.2253 0.9990 0.7491; 0.0010 0.4990 0.7448; 0.5009 0.4991 0.7444; 0.5021 0.9992 0.6554; 0.0022 0.9989 0.6495; 0.7589 0.4990 0.6484; 0.2457 0.4991 0.6479; 0.7472 0.9995 0.5530; 0.2544 0.9995 0.5528; 0.5011 0.4997 0.5493; 0.0010 0.4994 0.5466; 0.0007 0.9998 0.4557; 0.5008 0.0007 0.4546; 0.2532 0.5002 0.4487; 0.7496 0.5003 0.4485; 0.2502 0.0001 0.3558; 0.7511 0.0001 0.3558; 0.0009 0.5004 0.3463; 0.5009 0.5005 0.3459; 0.5007 0.0025 0.2585; 0.0007 0.0025 0.2585; 0.2505 0.5028 0.2451; 0.7508 0.5028 0.2451", "N": "0.0009 0.9989 0.7112; 0.0011 0.4992 0.6903"}}, "run_times": ["a crystal's r²SCAN+rVV10 relaxation in VASP, with steps from PET-MAD (6 atoms): 218 s on 8 vCPUs (AMD EPYC).", "a search of the faces with the learned potential PET-MAD, 4 runs (36 to 72 atoms): 146 to 462 s each on 16 vCPUs (AMD EPYC).", "a film's r²SCAN+rVV10 relaxation in VASP, with steps from PET-MAD, 16 runs (36 to 72 atoms): 883 to 4,109 s each on 16 vCPUs (AMD EPYC, Intel Xeon).", "a search of the dopants' sites with the learned potential PET-MAD, 12 runs (71 atoms): 183 to 416 s each on 32 vCPUs (AMD EPYC, Intel Xeon).", "a film's single points in VASP, in r²SCAN+rVV10, r²SCAN, PBEsol and the LDA, with Bader's charges by critic2, 4 runs (71 to 72 atoms): 1,924 to 3,639 s each on 16 vCPUs (AMD EPYC, Intel Xeon).", "a film's one-shot HSE06 single point in VASP, after one in r²SCAN+rVV10, 4 runs (71 to 72 atoms): 2,090 to 4,253 s each on 16 vCPUs (AMD EPYC, Intel Xeon).", "a crystal's single points in VASP, in r²SCAN+rVV10, r²SCAN, PBEsol and the LDA, with Bader's charges by critic2 (12 atoms): 165 s on 8 vCPUs (AMD EPYC).", "a crystal's one-shot HSE06 single point in VASP, after one in r²SCAN+rVV10 (12 atoms): 175 s on 8 vCPUs (AMD EPYC).", "a molecule's r²SCAN+rVV10 relaxation in VASP, and its single points in the other functionals, 2 runs (3 to 4 atoms): 344 to 457 s each on 16 vCPUs (AMD EPYC, Intel Xeon)."]}